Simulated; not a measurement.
{"formula": "BaAg2CrS4", "space_group": "I-42m", "property": "magnetic ordering temperature, exchange couplings and magnons", "method": {"name": "r²SCAN fit to collinear orders' energies, with a classical Monte Carlo", "program": "The DFT code and UppASD 6.0.2", "known_error": "On insulators in our tests, it came within a quarter of the measured ordering temperature for 8 of 17, and was mostly too high."}, "notes": ["The couplings are from the energies of collinear orders, with the relaxed crystal held. 12 runs were made, in cells of up to 32 atoms. The k-meshes have 27 to 63 points.", "The magnons are from linear spin-wave theory without anisotropy.", "The Curie–Weiss temperature is much rougher than an ordering temperature, and can have the wrong sign where couplings compete.", "A coupling's neighbours are the number of such pairs that an atom of its first site has, on average.", "With the same couplings, quantum spins S would have mean-field and Curie–Weiss temperatures (S + 1)/S times as large as these classical ones.", "For Cr, Mn, Fe and Ni, r²SCAN's couplings are about 1.2 to 2.2 times too strong (judging by Alaei et al., arXiv:2504.15764). Classical spins order too low, which partly hides that in the temperature.", "The remaining notes are on the crystal's structure and ground state.", "r²SCAN can choose the wrong magnetic order, or give one to a crystal that really has none."], "caution": "Some of these results are doubtful; see the notes after them.", "values": {"neel_temperature_K": 21, "mean_field_temperature_K": 28, "curie_weiss_temperature_K": -22, "model_keeps_the_order": true, "magnon_bandwidth_meV": 7.8, "fastest_magnon_speed_km_per_s": 4.0, "mean_spins_with_what_they_induce_μB": {"Cr": 2.0}, "chief_couplings": [{"pair": "Cr–Cr", "distance_Å": 6.29, "neighbours": 8, "spins": "opposed", "J_meV": -0.8}, {"pair": "Cr–Cr", "distance_Å": 6.75, "neighbours": 4, "spins": "parallel", "J_meV": 0.17}]}, "structure": {"cell": {"a": 6.753, "c": 8.192}, "sites": [["Ag", "4d", 0, 0.5, 0.25], ["Ba", "2a", 0, 0, 0], ["Cr", "2b", 0, 0, 0.5], ["S", "8i", 0.1876, 0.1876, 0.3462]], "relaxed_in": "r²SCAN", "starting_structure": "a calculated one from the Alexandria database"}, "ground_state": {"method": "r²SCAN", "program": "dft", "energy_above_hull_meV_per_atom": 76, "magnetic_order": "antiferromagnetic"}, "notes_on_the_results": {"notes": ["They are fitted to E = −Σ J e·e over pairs of unit vectors, so a positive J favours parallel spins. There are 3 couplings, out to 8.2 Å, which take in those of longer bonds. Of the couplings, 1 is too small to tell from none, and taken as none. The fit misses the energies by 0.28 meV per spin, where those energies span 6.6 meV per spin. So large a misfit could hide weak couplings that matter, so the results are rough.", "All of one atom's couplings add up to: Cr +7.12 meV. In such a sum each counts as positive where it favours this order. In the model, parallel spins lie 6.4 meV per spin above this order, with the structure held.", "In the model this order is stable against every small turn, so no spiral, canting or other order lies lower.", "The remaining notes are on the crystal's structure and ground state.", "Without a U, the gap in r²SCAN of a compound with moments on an open d shell can be several times too narrow."]}, "run_times": {"this_property": ["r²SCAN single point, 4 runs (16 atoms, spin-polarised): from 18 s (54 k-points) to 27 s (63 k-points) on 4 vCPUs (AMD EPYC), summing to 90 s.", "r²SCAN single point, 8 runs (spin-polarised): from 11 s (32 atoms, 3×3×3 k-mesh) to 22 s (32 atoms, 32 k-points) on 16 vCPUs (AMD EPYC), summing to 2.2 min.", "UppASD, classical Heisenberg Monte Carlo temperature scan with the model's ground state and spin waves (2 spins and 12 couplings per cell, supercells of some thousands of spins): 20 s on 16 vCPUs (AMD EPYC).", "Together these used 47 vCPU-minutes."]}}